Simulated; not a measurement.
{"formula": "C14H17FN2O2S", "space_group": "P2_1", "property": "band gap", "method": {"name": "HSE06, without phonons or spin–orbit coupling, but for the values that name the coupling", "program": "dft", "known_error": "In our tests on crystals of molecules or rare-gas atoms, HSE06's gap was 2 to 4.6 eV narrower than our G₀W₀'s and 3.8 narrower than one measured band gap, though 0.3 above one edge of absorption."}, "notes": ["Coordinates of k are in the reciprocal axes of the conventional cell."], "structure": {"cell": {"a": 5.817, "b": 10.77, "c": 10.978, "beta": 102.02}, "sites": [["C", "2a", 0.0269, 0, 0.1613], ["C", "2a", 0.0457, 0.4748, 0.9655], ["C", "2a", 0.0711, 0.8524, 0.8493], ["C", "2a", 0.0956, 0.9004, 0.9776], ["C", "2a", 0.1102, 0.6046, 0.4291], ["C", "2a", 0.1368, 0.0954, 0.5461], ["C", "2a", 0.154, 0.3279, 0.2408], ["C", "2a", 0.2036, 0.737, 0.4492], ["C", "2a", 0.2389, 0.9539, 0.2286], ["C", "2a", 0.2768, 0.5115, 0.5051], ["C", "2a", 0.2813, 0.7692, 0.8524], ["C", "2a", 0.305, 0.8493, 0.0463], ["C", "2a", 0.3774, 0.8785, 0.1711], ["C", "2a", 0.3882, 0.1916, 0.9846], ["H", "2a", 0.0829, 0.5553, 0.7913], ["H", "2a", 0.0828, 0.8026, 0.3929], ["H", "2a", 0.1308, 0.1246, 0.4501], ["H", "2a", 0.1683, 0.2456, 0.2988], ["H", "2a", 0.2093, 0.512, 0.0187], ["H", "2a", 0.2013, 0.0002, 0.5578], ["H", "2a", 0.2009, 0.4185, 0.4991], ["H", "2a", 0.2205, 0.7607, 0.5475], ["H", "2a", 0.261, 0.155, 0.6081], ["H", "2a", 0.2306, 0.246, 0.9492], ["H", "2a", 0.2985, 0.9747, 0.3264], ["H", "2a", 0.3138, 0.3591, 0.2138], ["H", "2a", 0.3119, 0.5411, 0.6024], ["H", "2a", 0.3758, 0.7459, 0.4251], ["H", "2a", 0.3634, 0.1363, 0.0639], ["H", "2a", 0.4429, 0.5082, 0.4738], ["H", "2a", 0.423, 0.1319, 0.9102], ["O", "2a", 0.3269, 0.5795, 0.2357], ["O", "2a", 0.3277, 0.71, 0.766], ["N", "2a", 0.0036, 0.923, 0.7316], ["N", "2a", 0.4112, 0.7719, 0.9718], ["S", "2a", 0.0846, 0.5763, 0.26], ["F", "2a", 0.4183, 0.3341, 0.7625]], "relaxed_in": "r²SCAN+rVV10", "starting_structure": "a measured one from the Crystallography Open Database"}, "values": {"band_gap_eV": 4.25, "gap_type": "indirect", "valence_top_at": "Γ", "conduction_bottom_at": "zone-boundary point k = (0.5, 0, 0)", "least_direct_gap_eV": 4.32, "least_direct_gap_at": "Γ", "band_gap_with_spin_orbit_eV": 4.25}, "ground_state": {"method": "r²SCAN+rVV10", "program": "dft", "energy_above_hull_meV_per_atom": 244, "band_gap_eV": 3.41, "magnetic_order": "none"}, "notes_on_the_results": {"notes": ["Spin–orbit coupling doesn't change the gap in r²SCAN on this structure, and so is taken not to change HSE06's."]}, "run_times": {"this_property": ["HSE06 single point with band energies (74 atoms, 12 k-points, bands at 7 k-points): 72 s on 32 vCPUs (Intel Xeon).", "r²SCAN single point, 2 runs (74 atoms): 28 s (16 k-points) and 37 s (60 k-points) on 16 vCPUs (Intel Xeon).", "r²SCAN single point with band energies, 2 runs (74 atoms, 16 k-points): 15 s (bands at 23 k-points) and 38 s (bands at 50 k-points) on 16 vCPUs.", "r²SCAN+SOC single point with band energies (74 atoms, 16 k-points, with a search for the band edges over many further k-points): 3.4 min on 16 vCPUs (Intel Xeon).", "Together these used 2.1 vCPU-hours.", "Of these, the runs added for a study of the band edges with spin–orbit coupling (methods run: r²SCAN, r²SCAN+SOC) used 85 vCPU-minutes.", "A calculation may also rest on runs that weren't added for it."]}}